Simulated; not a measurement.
{"formula": "CuSbS3", "space_group": "R-3", "property": "phonon spectrum", "method": {"name": "harmonic phonons by finite displacements in r²SCAN+rVV10", "program": "The DFT code for the forces and phonopy 4.13 for the interpolation, with our own scripts for the force constants and sums", "known_error": "In our tests of r²SCAN on insulators without moments, the highest optical frequency at Γ, without any longitudinal shift, was typically 1.3% from the measured one (91 crystals) and the entropy at 298 K 1.2% (62), with nine in ten within about 6 and 4%, but one soft polar mode was 30% too low."}, "notes": ["The force constants are from frozen waves at 4 distinct wavevectors, on a superlattice that is at least 12 Å across. The softest waves were calculated again with more k-points.", "The band gap in r²SCAN+rVV10 is too small for Born charges, so the LO–TO splitting is left out near Γ, and the top of each band of modes may be too low. So may the highest frequency, and any gap between the bands may be too wide or not be real.", "The sums over the modes are given whether or not the crystal survives to each temperature, and leave out anharmonicity and thermal expansion.", "An instability between the calculated wavevectors could be missed, as could a weak one to a uniform strain.", "The Debye temperature is that of a Debye spectrum with the same mean frequency, and can lie far from the usual one, which rests on the sound waves.", "The dispersion's lines are in the reciprocal axes of the conventional cell, and run from Γ up to the wave that doubles the primitive cell. A point with * is interpolated, which is least sure for the lowest branches, and can make a real mode imaginary. Without the LO–TO splitting, its longitudinal modes may be too low at ζ = 0, and any interpolated point is less sure.", "Wavevectors q are in the reciprocal axes of the conventional cell.", "The values leave out spin–orbit coupling.", "The remaining notes are on the crystal's structure and ground state.", "r²SCAN+rVV10 puts Cu's and Ag's filled d levels too high, so such a compound's gap is typically 0.6 to 1.1 eV too narrow, and can close."], "caution": "Some of these results are doubtful; see the notes after them.", "values": {"has_imaginary_modes": false, "highest_frequency_cm-1": 343, "optical_frequencies_at_gamma_cm-1": [79, 87, 96, 96, 109, 140, 140, 152, 152, 228, 228, 247, 247, 263, 263, 264, 264, 266, 266, 275, 276, 318, 326, 337, 337, 341, 341], "frequencies_at_zone_boundary_cm-1": {"q = (0, 0, 3/2)": [23, 23, 49, 76, 88, 94, 94, 110, 139, 139, 152, 152, 234, 234, 252, 252, 258, 258, 259, 263, 263, 269, 270, 271, 319, 339, 339, 340, 340, 343], "q = (1/2, 0, 1/2)": [54, 60, 81, 83, 101, 104, 105, 106, 108, 129, 153, 164, 229, 239, 241, 250, 262, 262, 262, 268, 273, 277, 279, 286, 319, 325, 333, 335, 339, 339], "q = (0, 1/2, 1)": [58, 62, 79, 84, 102, 103, 105, 106, 108, 126, 151, 167, 230, 239, 243, 252, 256, 263, 265, 267, 272, 276, 281, 285, 319, 326, 333, 335, 337, 340]}, "dispersion_cm-1": {"(ζ, 0, 0)": {"ζ = 0": [0, 0, 0, 79, 87, 96, 96, 109, 140, 140, 152, 152, 228, 228, 247, 247, 263, 263, 264, 265, 266, 266, 275, 276, 318, 326, 337, 337, 341, 341], "ζ = 3/4*": [43, 58, 72, 81, 84, 100, 104, 109, 120, 122, 159, 161, 233, 236, 244, 252, 256, 258, 261, 266, 269, 271, 281, 282, 321, 327, 336, 338, 339, 340], "ζ = 3/2": [58, 62, 79, 84, 102, 103, 105, 106, 108, 126, 151, 167, 230, 239, 243, 252, 256, 263, 265, 267, 272, 276, 281, 285, 319, 326, 333, 335, 337, 340]}, "(ζ, ζ, 0)": {"ζ = 0": [0, 0, 0, 79, 87, 96, 96, 109, 140, 140, 152, 152, 228, 228, 247, 247, 263, 263, 264, 265, 266, 266, 275, 276, 318, 326, 337, 337, 341, 341], "ζ = 1/3*": [60, 67, 73, 88, 96, 97, 105, 105, 107, 143, 145, 167, 225, 243, 251, 252, 255, 262, 265, 267, 269, 271, 282, 285, 325, 327, 331, 332, 338, 343], "ζ = 1/2": [58, 62, 79, 84, 102, 103, 105, 106, 108, 126, 151, 167, 230, 239, 243, 252, 256, 263, 265, 267, 272, 276, 281, 285, 319, 326, 333, 335, 337, 340]}, "(0, 0, ζ)": {"ζ = 0": [0, 0, 0, 79, 87, 96, 96, 109, 140, 140, 152, 152, 228, 228, 247, 247, 263, 263, 264, 265, 266, 266, 275, 276, 318, 326, 337, 337, 341, 341], "ζ = 3/4*": [16, 16, 35, 77, 87, 95, 95, 110, 140, 140, 152, 152, 231, 231, 249, 249, 260, 261, 261, 265, 265, 268, 272, 274, 318, 335, 338, 338, 341, 341], "ζ = 3/2": [23, 23, 49, 76, 88, 94, 94, 110, 139, 139, 152, 152, 234, 234, 252, 252, 258, 258, 259, 263, 263, 269, 270, 271, 319, 339, 339, 340, 340, 343]}}, "density_of_states": {"bin_width_cm-1": 20, "percent_of_modes": [0, 1, 3, 7, 7, 13, 3, 4, 3, 0, 0, 6, 12, 17, 5, 2, 15, 3]}, "mean_frequency_cm-1": 211, "mean_frequency_by_element_cm-1": {"Cu": 143, "Sb": 145, "S": 256}, "debye_temperature_of_the_mean_frequency_K": 405, "widest_gap_cm-1": 58, "branch_groups": [{"branches": 12, "range_cm-1": [0, 167], "kinetic_energy_percent": {"Cu": 38, "Sb": 38, "S": 24}}, {"branches": 12, "range_cm-1": [225, 286], "kinetic_energy_percent": {"S": 84}}, {"branches": 6, "range_cm-1": [318, 343], "kinetic_energy_percent": {"S": 86}}], "zero_point_energy_meV_per_atom": 39.3, "vibrational_free_energy_meV_per_atom": {"50 K": 39, "100 K": 36, "200 K": 20, "298 K": -6, "600 K": -126, "1000 K": -345}, "vibrational_entropy_J_per_K_mol_atoms": {"50 K": 3.0, "100 K": 9.2, "200 K": 20.8, "298 K": 29.4, "600 K": 45.9, "1000 K": 58.4}, "isochoric_heat_capacity_J_per_K_mol_atoms": {"50 K": 5.6, "100 K": 12.7, "200 K": 20.2, "298 K": 22.6, "600 K": 24.3, "1000 K": 24.7}, "isochoric_specific_heat_at_298_K_J_per_g_K": 0.401, "mean_on_site_force_constant_N_per_m": {"Cu": 102, "Sb": 203, "S": 135}, "rms_displacement_along_one_axis_at_298_K_Å": {"Cu": 0.122, "Sb": 0.105, "S": 0.109}, "rms_displacement_along_one_axis_at_0_K_Å": {"Cu": 0.05, "Sb": 0.037, "S": 0.051}, "rms_displacement_by_axis_at_298_K_Å": {"Cu": {"c": 0.162, "perpendicular to c": 0.097}, "Sb": {"c": 0.147, "perpendicular to c": 0.077}, "S": {"c": 0.139, "perpendicular to c": 0.09}}}, "structure": {"cell": {"a": 6.282, "c": 18.16}, "sites": [["Cu", "6c", 0, 0, 0.0752], ["Sb", "6c", 0, 0, 0.3345], ["S", "18f", 0.0033, 0.3522, 0.9168]], "relaxed_in": "r²SCAN+rVV10", "starting_structure": "a calculated one from the Alexandria database"}, "ground_state": {"method": "r²SCAN+rVV10", "program": "dft", "energy_above_hull_meV_per_atom": 38, "magnetic_order": "none"}, "notes_on_the_results": {"notes": ["With so small a gap the electrons are smeared by 0.15 eV, as a metal's are, which can put some of them across it.", "The zone's boundary is listed only where a wave doubles the cell. The softest mode there has 46% of its kinetic energy on Sb, 32% on S and 22% on Cu, and moves the atoms mostly perpendicular to c.", "The displacements are rough, since they rest on long waves that slide layers, chains or molecules past one another."]}, "run_times": {"this_property": ["r²SCAN+rVV10 single point, 54 runs: from 13 s (10 atoms, 288 k-points) to 78 s (20 atoms, 400 k-points) on 16 vCPUs (AMD EPYC), summing to 28 min.", "phonopy, phonon spectrum and thermal properties from given force constants (10 atoms): 2 s on 4 vCPUs (AMD EPYC).", "phonopy, phonon density of states from given force constants (10 atoms): 1 s on 4 vCPUs (AMD EPYC).", "phonopy, phonon dispersion from given force constants (10 atoms): 2 s on 4 vCPUs (AMD EPYC).", "Together these used 7.6 vCPU-hours."]}}